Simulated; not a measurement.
{"formula": "Ba4CuAu", "space_group": "P2_1/c", "property": "Bader charges", "method": {"name": "r²SCAN, with Bader's analysis of the density", "program": "our DFT code", "known_error": "In our tests on over 100 crystals, our DFT code's and VASP's mean charges of an element differed by 0.01 e in the median, and by about 0.3 e at most, in perchlorates, where our DFT code's match a calculation with all the electrons."}, "notes": ["A Bader charge is not an oxidation state: in a salt it's usually smaller, and in an alloy it also counts how the atoms share the space.", "Our own script averages the atoms' charges, and gives any maximum of the density on a bond between two like atoms of a non-metal or metalloid to those atoms.", "Electrons between the atoms, as in an electride, count as an atom's unless the density has a maximum there.", "The values leave out spin–orbit coupling."], "values": {"mean_charges_e": {"Ba": 0.88, "Cu": -1.66, "Au": -1.85}, "mean_basin_volumes_Å3": {"Ba": 46.2, "Cu": 50.8, "Au": 56.1}}, "structure": {"cell": {"a": 9.216, "b": 7.71, "c": 9.219, "beta": 116.99}, "sites": [["Ba", "4e", 0.1547, 0.2158, 0.3418], ["Ba", "4e", 0.3419, 0.7126, 0.6544], ["Cu", "2a", 0, 0, 0], ["Au", "2d", 0.5, 0, 0.5]], "relaxed_in": "r²SCAN", "starting_structure": "a calculated one from the Alexandria database"}, "ground_state": {"method": "r²SCAN", "program": "our DFT code", "energy_above_hull_meV_per_atom": 52, "magnetic_order": "none"}, "run_times": {"this_property": ["Our DFT code, r²SCAN single point with Bader charges (12 atoms, 160 k-points): 24 s on 16 vCPUs (AMD EPYC)."]}}